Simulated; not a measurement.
{"formula": "LaHfSn3", "space_group": "P6_3/mmc", "property": "optical response and colour of a metal", "method": {"name": "r²SCAN", "program": "dft", "known_error": "In our tests on 21 metals, its reflectance near 633 nm missed the measured one by 4 percentage points in the median, but by 19 to 28 in copper, TiN and AuAl₂, and in an earlier test by 38 in VN."}, "notes": ["The spectrum is that of independent particles, without local fields or spin–orbit coupling. The free electrons' damping isn't calculated, but taken as 0.1 eV. The transitions between bands are smeared by 0.1 eV, and their lifetimes, which would smooth peaks and dips, are left out.", "A reflectance is a flat surface's at normal incidence, and the colour is that of its mirror reflection in daylight. They and ε are means over polarisations. The film is free-standing and has that mean ε, and the sunlight is AM1.5G. The sphere is far smaller than the wavelength, and a value for a range is a mean over photon energy.", "r²SCAN misplaces the f levels of La, so the transitions from or to them are unreliable.", "The lowest plasmon is taken as the first energy at which ε₁ rises through zero with an ε₂ under 2, or under 5 if that zero is sharp. The strongest peak of energy loss can lie far higher. Over 8 eV ε₁ often grazes zero, so the plasmon can be many eV wide, and another zero could have counted. Its energy hasn't been tested against measurement."], "values": {"unscreened_plasma_energy_of_free_electrons_eV": 2.69, "polarisation_of_plasmon_and_onset": "none, as they are those of the mean ε", "lowest_plasmon_eV": 13.6, "interband_onset_eV": null, "reflectance_percent": {"450 nm": 51, "550 nm": 57, "633 nm": 57, "650 nm": 56}, "permittivity_at_633_nm": {"ε1": 5.0, "ε2": 30}, "interband_ε2": {"0.5 eV": 28, "0.75 eV": 37, "1 eV": 41, "1.25 eV": 30, "1.5 eV": 23, "2 eV": 29, "3 eV": 16, "5 eV": 8.4}, "colour_CIELAB": {"L*": 80, "a*": -2, "b*": 5, "C*": 5}, "sunlight_absorbed_by_an_opaque_piece_percent": 44, "daylight_through_a_10_nm_film_percent": 18, "width_of_hyperbolic_range_eV": 0.0, "absorption_of_a_small_sphere_in_water_um2_per_um3": {"400 to 700 nm": 13, "700 to 1350 nm": 4.2}, "mean_interband_ε2_from_800_to_2500_nm": 33}, "structure": {"cell": {"a": 7.035, "c": 6.356}, "sites": [["La", "2c", "1/3", "2/3", 0.25], ["Hf", "2a", 0, 0, 0], ["Sn", "6h", 0.8037, 0.6074, 0.25]], "relaxed_in": "r²SCAN", "starting_structure": "a calculated one from the Alexandria database"}, "ground_state": {"method": "r²SCAN", "program": "dft", "energy_above_hull_meV_per_atom": 33, "magnetic_order": "none"}, "notes_on_the_results": {"notes": ["The mean ε₁ first rises through zero at 0.37 eV, but with an ε₂ of 37 that is too damped to count as a plasmon. The lowest zero that is sharp, or has little loss, is the plasmon at 13.60 eV.", "Up to 8 eV, the mean ε₂ of the transitions between bands has local peaks of 40 at 1.0 eV and 30 at 1.9 eV. It is already over 1 at 0.3 eV, the lowest energy that is looked at, so no onset is given. A clear window, in which it stays under 1 just above the plasmon, is looked for only where the plasmon lies under 5 eV.", "At 633 nm, depending on the polarisation, it reflects 55% across c and 61% along c, a contrast of 6 points.", "The absorption of a small sphere of it in water has no strong, clear peak between 0.5 and 5 eV, but rises to 65 μm² per μm³ by 5 eV. The sphere's plasmon needs ε₁ near −3.5 and a small ε₂.", "From 2.06 eV to 2.26 eV, ε₁ is negative for one polarisation and positive for another, and that is the widest of several such stretches. But to count as hyperbolic it has to be larger in size than ε₂ in both, and no such range is 0.05 eV wide. Within that stretch it comes nearest at 2.20 eV, where ε is 1.8 + 25i across c and −1.7 + 26i along c."]}, "run_times": {"this_property": ["r²SCAN single point with independent-particle optics (10 atoms, 252 k-points, 190 bands, k·p interpolation between the k-points): 75 s on 4 vCPUs (AMD EPYC)."]}}